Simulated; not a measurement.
{"subject": "Diffusion of Ti in place of Si, with one Si vacancy, along the Σ5 (310)[001] symmetric tilt boundary of NiSi2 (fluorite)", "series": ["Vacancies, alone or with a guest, diffusing along the Σ5 (310)[001] symmetric tilt boundary of NiSi2 (fluorite), in which the moving element changes", "Diffusion of Ti in place of Si, with one Si vacancy, along grain boundaries of NiSi2 (fluorite), in which the boundary changes"], "method": "Plane-wave PAW r²SCAN, at a cutoff of 480 eV, with no spin–orbit coupling, zero-point energy, tunnelling or entropy. The periodic cell has 168 sites and one defect, 10.1 Å from its images. Its size is fixed, as are the atoms at its second boundary, 12.3 Å away. The perfect crystal's cell has 96 sites, and meshes that are about as dense. A learned potential proposed the defect's forms and the hops between them, some of several atoms at once, within about 4.5 Å of the boundary. An optimiser of ours then relaxed on r²SCAN's forces the forms that might be lowest, and the forms and saddles of the lowest routes, aiming at 0.03 eV/Å, on 4 k-points and with a Gaussian smearing of 0.25 eV. Those runs had no spin. It passed by those of the host's hops that the potential, corrected by the case's DFT results, put about 0.3 eV or more under their route's top. For some lesser hop it found only a path that stays under the route's top, and no saddle. Hops in which atoms pass from site to site in a ring round the cell, or that take an antisite about half its width from the rest of the defect, were left out. Each relaxed hop was traced from end to end, in steps that move no atom by more than about 1 Å, so a short one may have no points but its ends and its top. No frequencies were calculated. Each energy is a single point on 28 k-points, with a search for lower electronic states, extrapolated from a smearing of 0.15 eV. There the program solves a few k-points and interpolates to the rest, and the search's trials take a coarser mesh. The other methods are such single points on r²SCAN's deciding structures, on 28 k-points, scaled to their own volume of NiSi2: PBEsol (360 eV, lengths × 1.0007) and RPBE (360 eV, lengths × 1.0174). Lengths, charges and moments are r²SCAN's. A route is a chain of hops that carries Ti on without end, at least partly along the named direction, and its migration barrier is its highest point over that defect's lowest form. A guest and its vacancy or extra atom travel together, within about half the cell's width, so routes on which they part are left out. Of the host's atoms only Si was sent from site to site, so forms and routes with antisites weren't sought, though any that turned up count. They could raise or lower the barrier. Each migration barrier counts from the lowest state in its own cell, so where the boundary binds the mover it can have a higher one than the crystal and still carry more.", "known_errors": "In random cases without a gap, a second search, twice as hard and on another potential, changed the easiest direction's value by 0.03 eV on average (2% of the mean value), and by over 0.1 eV in 4 of 32, and the other direction's by 0.02 eV on average (1% of the mean value), and by over 0.1 eV in 3 of 32. In tests, mostly of metals' grain boundaries, a new search in a cell of about twice the area changed the easiest direction's value by 0.15 eV on average (8% of the mean value), and by over 0.1 eV in 7 of 12, and the other direction's by 0.13 eV on average (6% of the mean value), and by over 0.1 eV in 3 of 11. One ordered boundary or interface at 0 K isn't a real one, which is more disordered and has many routes. ", "lab_check": "Too few measurements could be compared to pass or fail our migration barriers in conducting compounds. The mean error of r²SCAN was 1.56 eV for 3 loosely measured activation energies of guests in films of TiN (205% of their size, with all of ours too high). Such measurements disagree widely, and a film may have open gaps between its grains.", "clean_boundary": {"method": "r²SCAN", "crystal": "fluorite", "sigma": 5, "disorientation_deg": 36.87, "energy_J_m2": 0.841, "excess_volume_A": 0.36, "roomiest_hole_radius_A": 2.58, "roomiest_hole_radius_in_the_bulk_A": 2.33, "repeat_in_coincidence_cells": 1, "found_by": "A search of 4,698 trials on interatomic potentials, ranked by the learned PET-MAD, varied the grains' slide, the boundary's number of atoms and its repeat, at the crystal's composition. r²SCAN relaxed the lowest candidates, and this is the lowest of those that ended soundly, or the simplest that ties with it."}, "doubts": ["At the boundary a lone Si vacancy's lowest form has antisites in r²SCAN. Those weren't sought systematically beside the guest, so the pair may be only metastable, and its values don't compare with that vacancy's."], "in_the_perfect_crystal": [{"defect": "Ti in place of Si, with one Si vacancy", "searched": {"PET-MAD": {"starts": 109, "forms": 13, "paths": 45}, "r²SCAN": {"forms": 6, "paths": 2}}, "forms": [{"form": "A", "Ti": {"neighbours_A": {"Si": [2.44, 2.44, 2.44, 2.44, 2.45, 2.45], "Ni": [2.77, 2.77, 2.77, 2.77, 2.77, 2.77]}, "next_atom_beyond_those_A": 4.38, "Voronoi_volume_A3": 13.5, "from_the_nearest_Si_site_A": 2.33, "Bader_charge_e": 1.26}, "emptiest_Si_site_before_it_was_emptied": {"neighbours_A": {"Ni": [2.33, 2.33, 2.33, 2.33], "Si": [2.69, 2.69, 2.69, 2.69, 2.69, 2.69]}, "next_atom_beyond_those_A": 3.81, "Voronoi_volume_A3": 14.0}, "nearest_atom_to_that_site_now_A": 2.33, "Ti_to_that_A": 2.33, "over_the_lowest_form_eV": {"r²SCAN": 0.0}}, {"form": "B", "Ti": {"neighbours_A": {"Ni": [2.36, 2.41, 2.41, 2.43], "Si": [2.68, 2.68, 2.7, 2.7, 2.72, 2.72]}, "next_atom_beyond_those_A": 3.81, "Voronoi_volume_A3": 14.6, "from_the_nearest_Si_site_A": 0.04, "Bader_charge_e": 1.43}, "emptiest_Si_site_before_it_was_emptied": {"neighbours_A": {"Ni": [2.33, 2.33, 2.33, 2.33], "Si": [2.69, 2.69, 2.69, 2.69, 2.69, 2.69]}, "next_atom_beyond_those_A": 3.81, "Voronoi_volume_A3": 14.0}, "nearest_atom_to_that_site_now_A": 2.42, "Ti_to_that_A": 3.77, "over_the_lowest_form_eV": {"r²SCAN": 0.07}}, {"form": "C", "Ti": {"neighbours_A": {"Ni": [2.37, 2.37, 2.48, 2.48], "Si": [2.71, 2.71, 2.71, 2.71, 2.86]}, "next_atom_beyond_those_A": 3.59, "Voronoi_volume_A3": 16.4, "from_the_nearest_Si_site_A": 0.21, "Bader_charge_e": 1.44}, "emptiest_Si_site_before_it_was_emptied": {"neighbours_A": {"Ni": [2.33, 2.33, 2.33, 2.33], "Si": [2.69, 2.69, 2.69, 2.69, 2.69, 2.69]}, "next_atom_beyond_those_A": 3.81, "Voronoi_volume_A3": 14.0}, "nearest_atom_to_that_site_now_A": 2.42, "Ti_to_that_A": 2.49, "over_the_lowest_form_eV": {"r²SCAN": 0.38}}], "main_hops": [{"hop": 1, "between_forms": ["C", "C"], "atoms_that_move_A": [["Ti", 2.28]], "Ti_at_the_top": {"neighbours_A": {"Ni": [2.3, 2.3]}, "next_atom_beyond_those_A": 2.94, "Voronoi_volume_A3": 18.0, "Bader_charge_e": 1.39, "moment_muB": 0.87}, "top_over_its_two_ends_eV": {"r²SCAN": [0.48, 0.48]}, "top_over_the_lowest_form_eV": {"r²SCAN": 0.86}}, {"hop": 2, "between_forms": ["B", "C"], "atoms_that_move_A": [["Si", 2.49]], "Si_at_the_top": {"neighbours_A": {"Ni": [2.18, 2.2]}, "next_atom_beyond_those_A": 2.62, "Voronoi_volume_A3": 17.2, "Bader_charge_e": 0.35}, "top_over_its_two_ends_eV": {"r²SCAN": [1.37, 1.05]}, "top_over_the_lowest_form_eV": {"r²SCAN": 1.43}}], "lowest_route_in_any_direction": {"hops_in_a_repeat": 10, "repeat_A": 5.38, "highest_hop": 2, "migration_barrier_eV": {"r²SCAN": 1.43, "PBEsol": 1.31, "RPBE": 1.37}}}], "at_the_boundary": [{"defect": "Ti in place of Si, with one Si vacancy", "searched": {"PET-MAD": {"starts": 660, "forms": 463, "paths": 691}, "r²SCAN": {"forms": 57, "paths": 29, "further_tops_looked_at": 57}}, "forms": [{"form": "A", "Ti": {"height_A": 0.93, "neighbours_A": {"Si": [2.43, 2.47, 2.52, 2.53, 2.59, 2.59, 2.65], "Ni": [2.6, 2.67, 2.79, 2.83, 2.89, 3.01]}, "next_atom_beyond_those_A": 4.34, "Voronoi_volume_A3": 13.1, "from_the_nearest_Si_site_A": 2.24, "Bader_charge_e": 1.32}, "emptiest_Si_site_before_it_was_emptied": {"height_A": 1.16, "neighbours_A": {"Ni": [2.29, 2.35, 2.35], "Si": [2.47, 2.52, 2.66, 2.71]}, "next_atom_beyond_those_A": 2.92, "Voronoi_volume_A3": 16.0}, "nearest_atom_to_that_site_now_A": 2.3, "Ti_to_that_A": 4.56, "over_the_lowest_form_eV": {"r²SCAN": 0.0}}, {"form": "B", "Ti": {"height_A": 0.16, "neighbours_A": {"Si": [2.51, 2.52, 2.61, 2.63, 2.65, 2.7, 3.04, 3.14], "Ni": [2.58, 2.86, 2.95, 3.1]}, "next_atom_beyond_those_A": 3.42, "Voronoi_volume_A3": 16.0, "from_the_nearest_Si_site_A": 2.43, "Bader_charge_e": 1.35}, "emptiest_Si_site_before_it_was_emptied": {"height_A": 1.84, "neighbours_A": {"Ni": [2.33, 2.33, 2.34], "Si": [2.38, 2.61, 2.62, 2.69, 2.78]}, "next_atom_beyond_those_A": 3.02, "Voronoi_volume_A3": 15.1}, "nearest_atom_to_that_site_now_A": 2.32, "Ti_to_that_A": 2.52, "host_atoms_well_off_their_sites": 1, "over_the_lowest_form_eV": {"r²SCAN": 0.52}}, {"form": "C", "Ti": {"height_A": 0.85, "neighbours_A": {"Ni": [2.47], "Si": [2.5]}, "next_atom_beyond_those_A": 2.76, "Voronoi_volume_A3": 18.2, "from_the_nearest_Si_site_A": 1.09, "Bader_charge_e": 1.44}, "emptiest_Si_site_before_it_was_emptied": {"height_A": 2.14, "neighbours_A": {"Ni": [2.26, 2.27, 2.28], "Si": [2.37, 2.61, 2.66, 2.66, 2.72, 2.73]}, "next_atom_beyond_those_A": 3.46, "Voronoi_volume_A3": 14.0}, "nearest_atom_to_that_site_now_A": 1.3, "Ti_to_that_A": 1.3, "over_the_lowest_form_eV": {"r²SCAN": 0.53}}, {"form": "D", "Ti": {"height_A": 0.93, "neighbours_A": {"Ni": [2.47, 2.58, 2.68, 3.23], "Si": [2.51, 2.66, 2.67, 2.7, 2.72, 2.87, 2.98]}, "next_atom_beyond_those_A": 3.63, "Voronoi_volume_A3": 16.4, "from_the_nearest_Si_site_A": 0.42, "Bader_charge_e": 1.4}, "emptiest_Si_site_before_it_was_emptied": {"height_A": 1.84, "neighbours_A": {"Ni": [2.33, 2.33, 2.34], "Si": [2.38, 2.61, 2.62, 2.69, 2.78]}, "next_atom_beyond_those_A": 3.02, "Voronoi_volume_A3": 15.1}, "nearest_atom_to_that_site_now_A": 2.27, "Ti_to_that_A": 4.25, "host_atoms_well_off_their_sites": 1, "over_the_lowest_form_eV": {"r²SCAN": 0.6}}, {"form": "E", "Ti": {"height_A": 0.96, "neighbours_A": {"Si": [2.5, 2.67, 2.7, 2.8, 2.84, 3.03], "Ni": [2.51, 2.52, 2.57, 2.97]}, "next_atom_beyond_those_A": 3.67, "Voronoi_volume_A3": 17.4, "from_the_nearest_Si_site_A": 0.35, "Bader_charge_e": 1.41}, "emptiest_Si_site_before_it_was_emptied": {"height_A": 2.14, "neighbours_A": {"Ni": [2.26, 2.27, 2.28], "Si": [2.37, 2.61, 2.66, 2.66, 2.72, 2.73]}, "next_atom_beyond_those_A": 3.46, "Voronoi_volume_A3": 14.0}, "nearest_atom_to_that_site_now_A": 2.29, "Ti_to_that_A": 2.69, "over_the_lowest_form_eV": {"r²SCAN": 0.82}}], "main_hops": [{"hop": 1, "between_forms": ["one that isn't listed", "one that isn't listed"], "atoms_that_move_A": [["Si", 2.4], ["Si", 2.18]], "Si_at_the_top": {"height_A": 1.01, "neighbours_A": {"Ni": [2.24, 2.26, 2.52, 2.76], "Si": [2.41, 2.68], "Ti": [2.51]}, "next_atom_beyond_those_A": 3.05, "Voronoi_volume_A3": 15.0, "Bader_charge_e": 0.08}, "top_over_the_lowest_form_eV": {"r²SCAN": 1.47}}, {"hop": 2, "between_forms": ["one that isn't listed", "one that isn't listed"], "atoms_that_move_A": [["Ti", 2.21]], "Ti_at_the_top": {"height_A": 0.82, "neighbours_A": {"Si": [2.44, 2.5, 2.54, 2.6], "Ni": [2.64, 2.66, 2.74]}, "next_atom_beyond_those_A": 3.01, "Voronoi_volume_A3": 17.8, "Bader_charge_e": 1.37}, "top_over_the_lowest_form_eV": {"r²SCAN": 1.5}}, {"hop": 3, "between_forms": ["D", "B"], "atoms_that_move_A": [["Ti", 2.87]], "Ti_at_the_top": {"height_A": 0.76, "neighbours_A": {"Ni": [2.44, 2.67, 3.1], "Si": [2.54, 2.57, 2.66, 2.84, 2.88, 2.99, 3.07]}, "next_atom_beyond_those_A": 3.39, "Voronoi_volume_A3": 17.6, "Bader_charge_e": 1.38}, "top_over_its_two_ends_eV": {"r²SCAN": [0.91, 0.99]}, "top_over_the_lowest_form_eV": {"r²SCAN": 1.51}}, {"hop": 4, "between_forms": ["E", "C"], "atoms_that_move_A": [["Si", 2.68], ["Ti", 2.33]], "Ti_at_the_top": {"height_A": 1.57, "neighbours_A": {"Ni": [2.37, 2.58, 2.65, 2.85], "Si": [2.41, 2.69, 2.73, 2.76, 2.98, 3.04]}, "next_atom_beyond_those_A": 3.53, "Voronoi_volume_A3": 16.3, "Bader_charge_e": 1.38}, "top_over_its_two_ends_eV": {"r²SCAN": [1.08, 1.37]}, "top_over_the_lowest_form_eV": {"r²SCAN": 1.9}}], "lowest_route_along_[001]": {"hops_in_a_repeat": 14, "repeat_A": {"[001]": 5.39, "[1-30]": 0.0}, "highest_hop": 3, "migration_barrier_eV": {"r²SCAN": 1.51, "PBEsol": 1.45, "RPBE": 1.38}}, "lowest_route_along_[1-30]": {"hops_in_a_repeat": 22, "repeat_A": {"[001]": 5.39, "[1-30]": 8.52}, "highest_hop": 4, "migration_barrier_eV": {"r²SCAN": 1.9, "PBEsol": 1.8, "RPBE": 1.72}}}], "result": {"in the perfect crystal": {"migration_barrier_eV": {"r²SCAN": 1.43, "PBEsol": 1.31, "RPBE": 1.37}}, "along [001]": {"migration_barrier_eV": {"r²SCAN": 1.51, "PBEsol": 1.45, "RPBE": 1.38}}, "along [1-30]": {"migration_barrier_eV": {"r²SCAN": 1.9, "PBEsol": 1.8, "RPBE": 1.72}}, "easiest_direction_less_the_perfect_crystal_eV": {"r²SCAN": 0.07, "PBEsol": 0.14, "RPBE": 0.01}, "with_the_segregation_energy_counted": {"about": "That difference plus the segregation energy is the change in the activation energy of the flux that this defect carries, while it's dilute and in equilibrium with the perfect crystal. A strongly bound one soon fills its sites, and then gains less. Another defect may carry more."}, "log10_rates": {"about": "The common logarithm of (kT/h) exp(−E/kT), per second, with that migration barrier as E. The prefactor is assumed, and entropies and correlation are left out, so it may be off by a few powers of ten. It's for a defect that is already there.", "at_100_C": {"easiest direction": {"r²SCAN": -7.5, "PBEsol": -6.7, "RPBE": -5.7, "spread": 1.8}, "perfect crystal": {"r²SCAN": -6.4, "PBEsol": -4.8, "RPBE": -5.6, "spread": 1.6}}, "at_400_C": {"easiest direction": {"r²SCAN": 1.8, "PBEsol": 2.3, "RPBE": 2.8, "spread": 1.0}, "perfect crystal": {"r²SCAN": 2.4, "PBEsol": 3.3, "RPBE": 2.9, "spread": 0.9}}}}, "structures": {"of": "Ti in place of Si, with one Si vacancy, at the boundary, relaxed in r²SCAN", "cell_A": [[5.3861, 8.5162, 0.0], [-5.3861, 8.5162, 0.0], [0.0, 0.0, 24.5604]], "boundary_at_z_A": 12.28, "symbols": "Ni Ni Ni Ni Ni Ni Ni Ni Ni Ni Si Si Si Si Si Si Si Si Si Si Si Si Si Si Si Si Ni Ni Ni Ni Ni Ni Ni Ni Ni Ni Ni Ni Ni Ni Ni Ni Ni Ni Ni Ni Ni Ni Ni Ni Ni Ni Ni Ni Ni Ni Ni Ni Ni Ni Ni Ni Ni Ni Ni Ni Ni Ni Ni Ni Ni Ni Si Si Si Si Si Si Si Si Si Si Si Si Si Si Si Si Si Si Si Si Si Si Si Si Si Si Si Si Si Si Si Si Si Si Si Si Si Si Si Si Si Si Si Si Si Si Si Si Si Si Si Si Si Si Si Si Si Si Si Si Si Si Si Si Si Si Si Si Si Si Si Si Si Si Si Si Si Si Si Si Si Si Si Si Si Si Si Si Si Si Si Si Si Si Ti", "lowest_form_A": [[2.83, 5.17, 0.98], [0.07, 2.16, 1.95], [5.24, 6.17, 22.59], [2.83, 0.36, 23.68], [1.24, 7.05, 24.38], [2.83, 13.69, 0.98], [0.07, 10.68, 1.95], [5.24, 14.68, 22.59], [2.83, 8.87, 23.68], [1.24, 15.56, 24.38], [1.49, 0.48, 1.1], [3.96, 0.62, 1.16], [1.39, 1.93, 22.72], [4.0, 2.03, 22.74], [3.91, 4.52, 23.6], [1.41, 4.79, 23.68], [4.14, 7.03, 24.36], [0.13, 2.95, 24.47], [1.49, 9.0, 1.1], [3.96, 9.14, 1.16], [1.39, 10.44, 22.72], [4.0, 10.54, 22.74], [3.91, 13.04, 23.6], [1.41, 13.3, 23.68], [4.14, 15.54, 24.36], [0.13, 11.46, 24.47], [2.78, 8.32, 3.03], [0.1, 5.73, 3.66], [2.78, 3.22, 4.52], [0.12, 0.64, 5.43], [2.78, 6.58, 6.28], [0.1, 4.03, 7.03], [2.81, 1.46, 7.96], [0.07, 7.4, 8.78], [2.82, 4.87, 9.58], [0.19, 2.45, 10.43], [2.74, 8.27, 11.29], [4.31, 1.38, 12.17], [2.65, 3.31, 13.29], [5.3, 6.31, 14.24], [2.65, 0.13, 15.28], [5.32, 2.77, 15.96], [2.64, 5.3, 16.81], [5.28, 7.88, 17.71], [2.62, 1.94, 18.53], [5.29, 4.48, 19.3], [2.58, 7.07, 20.21], [5.34, 1.11, 21.06], [2.61, 3.7, 21.84], [2.79, 16.84, 3.02], [0.09, 14.25, 3.65], [2.79, 11.75, 4.5], [0.11, 9.17, 5.45], [2.79, 15.1, 6.27], [0.09, 12.58, 7.0], [2.84, 9.99, 7.91], [0.1, 15.98, 8.77], [2.76, 13.35, 9.56], [0.16, 10.87, 10.31], [2.62, 16.67, 11.41], [4.28, 9.96, 12.21], [2.56, 11.85, 13.25], [5.2, 14.64, 14.34], [2.58, 8.7, 15.3], [5.25, 11.29, 15.98], [2.55, 13.81, 16.83], [5.28, 16.39, 17.72], [2.62, 10.45, 18.56], [5.3, 13.01, 19.28], [2.57, 15.6, 20.2], [5.35, 9.64, 21.05], [2.62, 12.22, 21.84], [1.44, 6.65, 2.03], [4.09, 6.67, 2.14], [4.1, 4.0, 2.64], [1.47, 4.0, 2.65], [1.42, 1.51, 3.69], [4.14, 1.52, 3.72], [1.41, 7.44, 4.6], [4.16, 7.45, 4.63], [1.45, 4.89, 5.34], [4.12, 4.9, 5.32], [4.12, 2.35, 6.23], [1.47, 2.33, 6.23], [4.15, 8.3, 7.12], [1.45, 8.3, 7.12], [4.16, 5.74, 7.94], [1.43, 5.71, 7.94], [1.47, 3.19, 8.75], [4.16, 3.19, 8.73], [1.45, 0.65, 9.7], [4.11, 0.61, 9.82], [4.07, 6.64, 10.44], [1.5, 6.6, 10.48], [1.61, 4.07, 11.33], [4.05, 3.68, 11.47], [1.34, 1.47, 12.32], [5.3, 5.59, 12.19], [3.73, 7.97, 13.36], [3.92, 1.8, 14.35], [1.31, 16.42, 22.08], [1.4, 4.42, 15.06], [3.95, 4.46, 14.94], [3.95, 7.02, 15.94], [1.22, 6.98, 15.9], [3.96, 1.07, 16.84], [1.24, 1.08, 16.78], [3.96, 3.62, 17.61], [1.26, 3.61, 17.59], [1.28, 6.19, 18.47], [3.94, 6.19, 18.5], [1.26, 0.25, 19.34], [3.96, 0.24, 19.39], [1.27, 2.82, 20.18], [3.97, 2.8, 20.19], [3.94, 5.36, 20.98], [1.25, 5.35, 20.99], [3.97, 7.94, 21.87], [1.31, 7.9, 22.08], [1.44, 15.17, 2.03], [4.09, 15.18, 2.14], [4.1, 12.52, 2.63], [1.48, 12.52, 2.64], [1.42, 10.03, 3.69], [4.15, 10.03, 3.72], [1.42, 15.94, 4.59], [4.16, 15.97, 4.63], [1.45, 13.42, 5.32], [4.13, 13.41, 5.34], [4.14, 10.86, 6.2], [1.47, 10.87, 6.21], [4.13, 16.81, 7.13], [1.46, 16.82, 7.12], [4.14, 14.22, 7.92], [1.42, 14.25, 7.92], [1.45, 11.68, 8.68], [4.17, 11.69, 8.75], [1.46, 9.11, 9.58], [4.17, 9.21, 9.79], [3.99, 15.12, 10.41], [1.4, 15.04, 10.46], [1.44, 12.48, 11.32], [3.89, 12.39, 11.32], [1.37, 9.96, 12.05], [5.36, 14.4, 12.17], [3.96, 16.44, 13.4], [1.45, 16.38, 13.46], [3.91, 10.31, 14.38], [1.24, 10.32, 14.38], [1.26, 12.98, 14.92], [3.79, 12.96, 15.04], [3.97, 15.49, 16.0], [1.22, 15.55, 15.98], [3.97, 9.58, 16.86], [1.24, 9.56, 16.9], [3.94, 12.14, 17.62], [1.25, 12.12, 17.63], [1.24, 14.71, 18.5], [3.92, 14.7, 18.49], [1.26, 8.75, 19.38], [3.96, 8.76, 19.39], [1.26, 11.34, 20.2], [3.99, 11.33, 20.19], [3.94, 13.88, 20.97], [1.24, 13.86, 21.0], [3.96, 16.45, 21.88], [0.0, 3.58, 13.21]], "top_of_the_easiest_route_A": [[2.83, 5.17, 0.98], [0.07, 2.16, 1.95], [5.24, 6.17, 22.59], [2.83, 0.36, 23.68], [1.24, 7.05, 24.38], [2.83, 13.69, 0.98], [0.07, 10.68, 1.95], [5.24, 14.68, 22.59], [2.83, 8.87, 23.68], [1.24, 15.56, 24.38], [1.49, 0.48, 1.1], [3.96, 0.62, 1.16], [1.39, 1.93, 22.72], [4.0, 2.03, 22.74], [3.91, 4.52, 23.6], [1.41, 4.79, 23.68], [4.14, 7.03, 24.36], [0.13, 2.95, 24.47], [1.49, 9.0, 1.1], [3.96, 9.14, 1.16], [1.39, 10.44, 22.72], [4.0, 10.54, 22.74], [3.91, 13.04, 23.6], [1.41, 13.3, 23.68], [4.14, 15.54, 24.36], [0.13, 11.46, 24.47], [2.8, 8.3, 3.02], [0.11, 5.71, 3.68], [2.81, 3.22, 4.48], [0.13, 0.6, 5.44], [2.84, 6.56, 6.26], [0.11, 3.99, 7.01], [2.86, 1.46, 7.83], [0.15, 7.4, 8.71], [2.78, 4.81, 9.45], [0.27, 2.19, 10.39], [2.65, 8.12, 11.38], [5.09, 1.17, 12.6], [2.45, 3.76, 13.48], [5.08, 6.21, 14.3], [2.62, 0.24, 15.2], [5.25, 2.81, 15.96], [2.52, 5.33, 16.91], [5.25, 7.9, 17.65], [2.6, 1.94, 18.52], [5.29, 4.51, 19.28], [2.58, 7.11, 20.23], [5.34, 1.13, 21.05], [2.6, 3.7, 21.83], [2.8, 16.83, 3.02], [0.11, 14.22, 3.64], [2.81, 11.72, 4.5], [0.15, 9.13, 5.44], [2.8, 15.07, 6.26], [0.16, 12.52, 7.0], [2.87, 9.96, 7.95], [0.14, 15.88, 8.83], [2.85, 13.32, 9.62], [0.22, 10.85, 10.36], [2.89, 16.92, 11.31], [4.05, 10.05, 12.08], [2.62, 12.0, 13.33], [5.3, 14.78, 14.25], [2.52, 8.75, 15.19], [5.28, 11.27, 15.95], [2.57, 13.86, 16.77], [5.27, 16.41, 17.7], [2.6, 10.48, 18.51], [5.25, 13.01, 19.3], [2.56, 15.61, 20.19], [5.33, 9.64, 21.04], [2.6, 12.22, 21.84], [1.44, 6.64, 2.04], [4.11, 6.65, 2.14], [4.11, 3.99, 2.62], [1.49, 4.0, 2.63], [1.44, 1.5, 3.69], [4.17, 1.5, 3.73], [1.45, 7.4, 4.6], [4.19, 7.43, 4.62], [1.48, 4.87, 5.35], [4.17, 4.86, 5.34], [4.17, 2.34, 6.19], [1.49, 2.32, 6.18], [4.19, 8.25, 7.15], [1.51, 8.27, 7.1], [4.21, 5.67, 7.93], [1.42, 5.69, 7.89], [1.48, 3.11, 8.7], [4.21, 3.14, 8.74], [1.6, 0.56, 9.57], [4.22, 0.59, 9.64], [4.0, 6.51, 10.43], [1.41, 6.44, 10.46], [4.08, 3.14, 11.9], [1.83, 3.64, 11.23], [4.99, 5.35, 12.2], [3.96, 8.01, 13.3], [1.23, 7.96, 13.3], [3.85, 2.0, 14.26], [1.31, 1.95, 14.28], [1.17, 4.55, 15.13], [3.83, 4.52, 15.14], [3.85, 7.03, 15.99], [1.21, 7.04, 15.97], [3.94, 1.08, 16.83], [1.24, 1.06, 16.82], [3.91, 3.65, 17.64], [1.21, 3.61, 17.65], [1.22, 6.22, 18.55], [3.91, 6.22, 18.52], [1.23, 0.25, 19.34], [3.95, 0.26, 19.38], [1.25, 2.83, 20.19], [3.97, 2.82, 20.19], [3.93, 5.38, 20.98], [1.24, 5.36, 20.99], [3.97, 7.95, 21.88], [1.3, 7.92, 22.09], [1.45, 15.17, 2.03], [4.11, 15.17, 2.15], [4.11, 12.51, 2.64], [1.49, 12.5, 2.64], [1.44, 10.02, 3.68], [4.16, 10.0, 3.73], [1.44, 15.91, 4.59], [4.18, 15.95, 4.63], [1.48, 13.39, 5.32], [4.14, 13.38, 5.36], [4.15, 10.83, 6.21], [1.52, 10.82, 6.23], [4.17, 16.76, 7.11], [1.48, 16.78, 7.12], [4.18, 14.22, 7.98], [1.51, 14.19, 7.97], [1.51, 11.69, 8.72], [4.24, 11.67, 8.82], [1.46, 9.05, 9.6], [4.14, 9.07, 9.78], [5.83, 13.77, 12.31], [1.66, 15.18, 10.47], [1.57, 12.69, 11.37], [4.17, 12.32, 11.4], [1.79, 10.25, 11.88], [3.92, 16.48, 13.37], [0.88, 17.86, 12.26], [3.91, 10.4, 14.32], [1.17, 10.44, 14.29], [1.23, 13.03, 14.97], [3.9, 13.03, 14.97], [3.94, 15.57, 15.93], [1.2, 15.58, 15.85], [3.92, 9.6, 16.81], [1.2, 9.62, 16.85], [3.92, 12.17, 17.59], [1.24, 12.17, 17.61], [1.24, 14.74, 18.46], [3.9, 14.72, 18.48], [1.25, 8.78, 19.37], [3.95, 8.78, 19.37], [1.25, 11.36, 20.19], [3.95, 11.33, 20.19], [3.92, 13.89, 20.98], [1.24, 13.88, 20.99], [3.96, 16.46, 21.87], [1.3, 16.43, 22.08], [-3.67, 6.74, 13.04]]}, "run_times": ["search for forms and paths on the learned potential PET-MAD, 5 runs (95 to 167 atoms): 9 to 10,508 s each on 16 vCPUs (AMD EPYC, AMD EPYC 9755).", "r²SCAN relaxations of forms, paths and saddles in the DFT code, 37 runs (95 to 167 atoms): 9 to 204 s each on one H100.", "force constants on the learned potential PET-MAD, from which DFT's optimiser starts, 26 runs (95 to 167 atoms): 35 to 375 s each on 8 vCPUs (AMD EPYC, AMD EPYC 9755, Intel Xeon).", "search for forms and paths on the learned potential PET-MAD, 32 runs (95 to 167 atoms): 3 to 655 s each on 8 vCPUs (AMD EPYC, AMD EPYC 9755, Intel Xeon).", "r²SCAN single point, with a search for lower electronic states, in the DFT code, 10 runs (95 to 167 atoms): 29 to 49 s each on one H100.", "PBEsol stresses of the perfect crystal, for its lattice, in the DFT code (3 atoms): 6 s on 16 vCPUs (AMD EPYC).", "PBEsol single point, with a search for lower electronic states, in the DFT code, 5 runs (95 to 167 atoms): 20 to 32 s each on one H100.", "RPBE stresses of the perfect crystal, for its lattice, in the DFT code (3 atoms): 6 s on 16 vCPUs (AMD EPYC).", "RPBE single point, with a search for lower electronic states, in the DFT code, 5 runs (95 to 167 atoms): 23 to 32 s each on one H100.", "r²SCAN single point, with a search for lower electronic states, in the DFT code (168 atoms): 42 s on one H200.", "PBEsol single point, with a search for lower electronic states, in the DFT code (168 atoms): 24 s on one H200.", "RPBE single point, with a search for lower electronic states, in the DFT code (168 atoms): 18 s on one H200.", "r²SCAN relaxations of forms, paths and saddles in the DFT code, 6 runs (95 atoms): 139 to 330 s each on 8 vCPUs (AMD EPYC 9755, Intel Xeon).", "r²SCAN single point, with a search for lower electronic states, in the DFT code, 5 runs (95 to 96 atoms): 488 to 751 s each on 8 vCPUs (AMD EPYC, AMD EPYC 9755, Intel Xeon).", "PBEsol single point, with a search for lower electronic states, in the DFT code, 2 runs (95 to 96 atoms): 212 to 258 s each on 8 vCPUs (AMD EPYC, AMD EPYC 9755).", "RPBE single point, with a search for lower electronic states, in the DFT code, 2 runs (95 to 96 atoms): 197 to 236 s each on 8 vCPUs (AMD EPYC, AMD EPYC 9755)."]}